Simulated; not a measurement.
{"formula": "Mg4Rh2Bi5", "space_group": "P2/m", "property": "Bader charges", "method": {"name": "r²SCAN, with Bader's analysis of the density", "program": "our DFT code", "known_error": "In our tests on over 100 crystals, our DFT code's and VASP's mean charges of an element differed by 0.01 e in the median, and by about 0.3 e at most, in perchlorates, where our DFT code's match a calculation with all the electrons."}, "notes": ["Sites are numbered by element in the order of the structure's list, and are given only where an element's atoms differ by 0.05 e or more.", "A Bader charge is not an oxidation state: in a salt it's usually smaller, and in an alloy it also counts how the atoms share the space.", "Our own script averages the atoms' charges, and gives any maximum of the density on a bond between two like atoms of a non-metal or metalloid to those atoms.", "Electrons between the atoms, as in an electride, count as an atom's unless the density has a maximum there.", "The values leave out spin–orbit coupling."], "values": {"mean_charges_e": {"Mg": 1.55, "Rh": -1.89, "Bi": -0.48}, "charges_of_unlike_sites_e": {"Bi1": -0.85, "Bi2": -0.36, "Bi3": -0.42}, "mean_basin_volumes_Å3": {"Mg": 7.1, "Rh": 28.3, "Bi": 36.1}}, "structure": {"cell": {"a": 8.006, "b": 3.326, "c": 10.069, "beta": 98.01}, "sites": [["Mg", "2m", 0.2833, 0, 0.1644], ["Mg", "2m", 0.3369, 0, 0.5548], ["Rh", "2n", 0.4044, 0.5, 0.3577], ["Bi", "1b", 0, 0.5, 0], ["Bi", "2n", 0.048, 0.5, 0.3462], ["Bi", "2n", 0.3819, 0.5, 0.8422]], "relaxed_in": "r²SCAN", "starting_structure": "a calculated one from the Alexandria database"}, "ground_state": {"method": "r²SCAN", "program": "our DFT code", "energy_above_hull_meV_per_atom": 94, "magnetic_order": "none"}, "run_times": {"this_property": ["Our DFT code, r²SCAN single point with Bader charges (11 atoms, 336 k-points): 16 s on 16 vCPUs (AMD EPYC)."]}}